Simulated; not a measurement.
{"formula": "La2Cu2In3", "space_group": "C2/m", "property": "orbital make-up of the electronic states", "method": {"name": "r²SCAN, with Löwdin's projections of the states", "program": "our DFT code", "known_error": "In our tests on 61 crystals, our DFT code and VASP agreed within 0.05 eV on a centre and 1 point on a share nine times in ten, but another choice of orbitals often changes a share by 10 to 60% of itself, and typically moves a centre by 0.1 eV, or by 0.3 for an early metal's d and 0.7 for a metal's p."}, "notes": ["Our DFT code projects the states on free atoms' orbitals, made orthogonal by Löwdin's method, and our own script averages over energy, so counts and shares are approximate.", "A shell's centre is the mean energy of the middle 80% of its filled states, over all its element's atoms, and its marks are the means around their 10% and 90% points. Its count includes its share of the bonds, so a formally empty shell has one too.", "Energies are from the Fermi level, and states are counted down to −12 eV, or −17 for La 5d, In 5s and In 5p. A shell may have gaps between its marks, so its centre is a mean and needn't be a level. Weight in a distant band can pull a mark far out, and the centre too.", "Densities of states are of both spins, and are converged to about 5%, except beside narrow peaks and in dips. Those at the Fermi level are averaged over about 0.1 eV, so beside a steep edge they take in its tail.", "The rest of the states lies in shells that aren't named, such as most elements' outer s, or in no orbital, as between the atoms. Most metals' empty p shells aren't projected on, so their neighbours' counts and shares take in part of that weight.", "The d shell of La is wide enough to take in part of the neighbours' states, so its weight in the filled states and at the Fermi level can be too high.", "The f shell of La is empty in the free atom, so its count is mixed in from other states, and its weight in the filled states and at the Fermi level depends much on the projection.", "These states are calculated without spin–orbit coupling, which would split In 5p."], "structure": {"cell": {"a": 11.069, "b": 4.428, "c": 7.726, "beta": 118.65}, "sites": [["La", "4i", 0.3669, 0, 0.2175], ["Cu", "4i", 0.3515, 0, 0.8053], ["In", "2a", 0, 0, 0], ["In", "4i", 0.141, 0, 0.4446]], "relaxed_in": "r²SCAN", "starting_structure": "a calculated one from the Alexandria database"}, "values": {"filled_shells": {"La 5d": {"electrons_per_atom": 2.2, "centre_eV": -1.81, "lower_mark_eV": -5.4, "upper_mark_eV": -0.2}, "La 4f": {"electrons_per_atom": 0.1, "centre_eV": -1.42, "lower_mark_eV": -3.8, "upper_mark_eV": -0.2}, "Cu 3d": {"electrons_per_atom": 9.7, "centre_eV": -3.19, "lower_mark_eV": -3.6, "upper_mark_eV": -2.6}, "In 5s": {"electrons_per_atom": 1.1, "centre_eV": -5.76, "lower_mark_eV": -8.1, "upper_mark_eV": -1.9}, "In 5p": {"electrons_per_atom": 2.2, "centre_eV": -2.58, "lower_mark_eV": -6.2, "upper_mark_eV": -0.5}}, "states_at_the_fermi_level_per_eV_per_atom": 0.52, "mean_states_per_eV_per_atom_in_ranges_from_the_fermi_level": {"−1.5 to 0 eV": 0.59, "−0.3 to 0 eV": 0.58, "0 to 0.3 eV": 0.53, "0 to 1.5 eV": 0.63}, "shares_at_the_fermi_level_percent": {"La 5d": 49, "In 5p": 29, "Cu 3d": 5, "La 4f": 4, "In 5s": 3, "the rest": 9}, "states_at_the_fermi_level_per_eV_per_atom_of_its_element": {"La 5d": 0.9, "La 4f": 0.081, "Cu 3d": 0.087, "In 5s": 0.036, "In 5p": 0.36}}, "ground_state": {"method": "r²SCAN", "program": "our DFT code", "energy_above_hull_meV_per_atom": 87, "magnetic_order": "none"}, "notes_on_the_results": {"notes": ["Within 1.5 eV of the Fermi level the density of states, per eV and atom and averaged over about 0.1 eV, is highest (0.83) at +1.40 eV. Within 1.5 eV of the Fermi level it is lowest (0.42) at −1.45 eV."]}, "run_times": {"this_property": ["Our DFT code, r²SCAN single point with density of states (7 atoms, 9×9×9 k-mesh, 17×17×17 k-mesh for the density of states): 63 s on 16 vCPUs (AMD EPYC)."]}}